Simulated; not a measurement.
{"formula": "ZnS", "space_group": "P3m1", "property": "elastic stiffness", "method": {"name": "r²SCAN, from the stresses under strains of about 1% with the atoms relaxed, at 0 K", "program": "dft", "known_error": "In our tests of r²SCAN on semiconductors and insulators without moments, the bulk modulus was typically 6% from the measured one (167 crystals), and the shear modulus 4%, mostly too high (57)."}, "notes": ["The constants are the independent ones, in Voigt's notation, with x along a and y in the plane of a and b.", "The first three moduli are a polycrystal's, as Hill's means of Reuss's and Voigt's bounds, and they give the sound speeds and the Debye temperature. The hydrostatic bulk modulus is a single crystal's, in the limit of zero pressure. The minimum conductivity is Cahill's estimate of what vibrations alone would carry in the same solid fully disordered, at high temperature, and isn't the crystal's.", "An elastically stable crystal can still have unstable vibrations.", "The remaining notes are on the crystal's structure and ground state.", "The gap in r²SCAN is typically 20 to 30% too narrow, by our tests."], "structure": {"cell": {"a": 3.81, "c": 24.91}, "sites": [["Zn", "1a", 0, 0, 0], ["Zn", "1a", 0, 0, 0.2504], ["Zn", "1a", 0, 0, 0.6253], ["Zn", "1b", "1/3", "2/3", 0.1251], ["Zn", "1b", "1/3", "2/3", 0.3755], ["Zn", "1b", "1/3", "2/3", 0.7502], ["Zn", "1c", "2/3", "1/3", 0.5004], ["Zn", "1c", "2/3", "1/3", 0.8751], ["S", "1a", 0, 0, 0.0937], ["S", "1a", 0, 0, 0.3442], ["S", "1a", 0, 0, 0.719], ["S", "1b", "1/3", "2/3", 0.2189], ["S", "1b", "1/3", "2/3", 0.4691], ["S", "1b", "1/3", "2/3", 0.8439], ["S", "1c", "2/3", "1/3", 0.594], ["S", "1c", "2/3", "1/3", 0.9688]], "relaxed_in": "r²SCAN", "starting_structure": "a calculated one from the Materials Project"}, "values": {"bulk_modulus_GPa": 78.5, "shear_modulus_GPa": 35.6, "young_modulus_GPa": 92.8, "poisson_ratio": 0.3, "elastically_stable": true, "elastic_constants_GPa": {"C11": 133, "C12": 56.7, "C13": 45.1, "C33": 147, "C44": 30.7, "C14": -9.9}, "density_g_per_cm3": 4.13, "hydrostatic_bulk_modulus_GPa": 78.5, "bulk_modulus_bounds_GPa": [78.5, 78.5], "shear_modulus_bounds_GPa": [33.7, 37.6], "universal_anisotropy_index": 0.58, "bulk_over_shear_modulus": 2.2, "young_moduli_along_x_y_z_GPa": [97.3, 97.3, 125], "linear_compressibilities_along_x_y_z_per_TPa": [4.28, 4.28, 4.18], "longitudinal_sound_speed_km_per_s": 5.52, "transverse_sound_speed_km_per_s": 2.94, "mean_sound_speed_km_per_s": 3.28, "debye_temperature_K": 362, "minimum_lattice_thermal_conductivity_W_per_m_K": 0.87}, "measured": ["Measured on ZnS (phase not stated): Debye temperature 336 K.", "Measured on ZnS (phase not stated): Debye temperature 325 K (high-temperature limit).", "Measured on ZnS (phase not stated): Debye temperature 339 K.", "Measured on ZnS (phase not stated): Poisson's ratio 0.3.", "Measured on ZnS (phase not stated): Poisson's ratio 0.29.", "Measured on ZnS (phase not stated): Poisson's ratio 0.28.", "Measured on ZnS (phase not stated): Young's modulus 76 GPa.", "Measured on ZnS (phase not stated): Young's modulus 74.5 GPa (CVD).", "Measured on ZnS (phase not stated): Young's modulus 75 GPa (polycrystal, CVD).", "Measured on ZnS (sphalerite, F-43m): bulk modulus 75.2 GPa (isotropic polycrystal average).", "Measured on ZnS (zincblende, F-43m): bulk modulus 77.6 GPa.", "Measured on ZnS (sphalerite, F-43m): bulk modulus 75.2 GPa (adiabatic).", "Measured on ZnS (wurtzite, P63mc): density 4.1 g/cm³ (300 K).", "Measured on ZnS (phase not stated): density 4.08 g/cm³.", "Measured on ZnS (α (hexagonal), P63mc): density 4.09 g/cm³ (theoretical density).", "Measured on ZnS (β, F-43m): longitudinal speed of sound 5.51 km/s.", "Measured on ZnS (F-43m): longitudinal speed of sound 5.398 km/s (295 K, Voigt-Reuss-Hill average of measured elastic constants).", "Measured on ZnS (F-43m): shear modulus 31.5 GPa (295 K, Voigt-Reuss-Hill average of measured elastic constants).", "Measured on ZnS (β, F-43m): shear modulus 31.2 GPa.", "Measured on ZnS (sphalerite, F-43m): shear modulus 32.3 GPa (isotropic polycrystal average).", "Measured on ZnS (F-43m): transverse speed of sound 2.78 km/s (from the shear modulus and density).", "Measured on ZnS (sphalerite, F-43m): transverse speed of sound 2.56 km/s (mean value for mineral).", "Measured on ZnS (sphalerite, F-43m): transverse speed of sound 2.56 km/s."], "ground_state": {"method": "r²SCAN", "program": "dft", "energy_above_hull_meV_per_atom": 0, "magnetic_order": "none"}, "run_times": {"this_property": ["r²SCAN relaxation in a fixed cell for the elastic constants, 5 runs (16 atoms, 144 k-points): from 9 s (1 step) to 36 s (4 steps) on 16 vCPUs (AMD EPYC), summing to 2.1 min."]}}